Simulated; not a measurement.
{"formula": "GaSn2", "space_group": "R-3m", "property": "Bader charges", "method": {"name": "r²SCAN, with Bader's analysis of the density", "program": "our DFT code", "known_error": "In our tests on over 100 crystals, our DFT code's and VASP's mean charges of an element differed by 0.01 e in the median, and by about 0.3 e at most, in perchlorates, where our DFT code's match a calculation with all the electrons."}, "notes": ["A Bader charge is not an oxidation state: in a salt it's usually smaller, and in an alloy it also counts how the atoms share the space.", "Our own script averages the atoms' charges, and gives any maximum of the density on a bond between two like atoms of a non-metal or metalloid to those atoms.", "Electrons between the atoms, as in an electride, count as an atom's unless the density has a maximum there.", "The values leave out spin–orbit coupling.", "The remaining notes are on the crystal's structure and ground state.", "r²SCAN puts grey tin, the reference for Sn, about 0.1 eV per atom too far below white tin, the metal (against the real difference in Mehl et al., arXiv:2010.07168). So a metal's formation energy can be about 0.1 eV too high for each Sn atom, as our fit to measured intermetallics also finds, with a wide scatter. That changes its energy above the hull only where elemental Sn is a competing phase."], "values": {"mean_charges_e": {"Ga": -0.04, "Sn": 0.02}, "mean_basin_volumes_Å3": {"Ga": 20.5, "Sn": 26.2}}, "structure": {"cell": {"a": 5.393, "c": 8.679}, "sites": [["Ga", "3a", 0, 0, 0], ["Sn", "6c", 0, 0, 0.3231]], "relaxed_in": "r²SCAN", "starting_structure": "a calculated one from the Alexandria database"}, "ground_state": {"method": "r²SCAN", "program": "our DFT code", "energy_above_hull_meV_per_atom": 132, "magnetic_order": "none"}, "notes_on_the_results": {"notes": ["The remaining notes are on the crystal's structure and ground state.", "The crystal's relaxation began in space group C2/m with 3 atoms in the primitive cell, and ended within 0.03 Å of the higher symmetry of space group R-3m."]}, "run_times": {"this_property": ["Our DFT code, r²SCAN single point with Bader charges (3 atoms, 3,200 k-points): 14 s on 16 vCPUs (Intel Xeon)."]}}